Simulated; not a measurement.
{"material": "amorphous SiO₂/largely crystalline HfO₂ with an oxide layer of 75% Nb and 25% Lu", "family": "dipole layers between amorphous silica and largely crystalline hafnia", "design": {"dopant": "Lu", "codopant": "Nb", "share": 75}, "added_cations_1e14_per_cm2": {"Lu": 1.81, "Nb": 5.44}, "method": "Learned potentials made this structure. NEP89 quenched the two films, and PET-MAD relaxed them, and then, with every mass set to 25 u, melted the middle of the stack at 5000 K, held it at 3200 K for 4.5 ps, cooled it to 1400 K in 9 ps and then to 100 K, and relaxed it. r²SCAN at 500 eV (PAW, Γ point, dipole correction) then relaxed it for up to 12 steps, towards 0.12 eV/Å. Atoms tagged 0 stayed where the potentials put them, and those tagged 2 moved as one body. The undoped stacks' and crystalline oxides' values were calculated beforehand in the DFT code, with the same PAW files. A threshold shift is the vacuum step of a blank, which is the same stack with a layer of HfO₂, less this stack's.", "check_against_measurements": "This method missed its check: for six elements, differences between mean shifts were 0.32 V off, where 0.25 was allowed and predicting no change gives 0.44. That supports a large change's direction, and not its size. The other quantities are unchecked. No measured shift was compared for Lu. No measured shift was compared for Nb.", "limits": "There is no silicon channel, gate metal or fixed charge, and the layer was put at the interface by hand. The potentials have no explicit long-range electrostatics. PET-MAD's energies favour large dipoles more than r²SCAN's do, so it probably exaggerates differences between layers. The slab's free faces can set its gap. The melt's height is fixed by an assumed volume for each oxide, which the added thickness mostly repeats.", "note": "This is one small glass. Its step scatters from glass to glass by 0.6 to 1.2 V, depending on the layer, so only the mean of many is a prediction. A state's shares are as the DFT code divides it among the atoms, and another division would give other shares.", "zero_of_the_shifts": "The blank only adds HfO₂ to HfO₂, which should shift nothing, yet its vacuum step lies 0.26 ± 0.05 V from that of the stack with no layer, for an unknown cause. So the zero of these shifts is unsure by about that much, and those from the blank were mostly more negative than the measured ones. This layer's mean shift is negative from the blank and positive from the stack with no layer, so the calculation doesn't show which way it moves a threshold.", "threshold_shift_of_all_cells_V": {"mean": -0.07, "standard_error": 0.066, "cells": 128, "mean_from_the_stack_with_no_layer": 0.194}, "r2SCAN": {"vacuum_step_hafnia_less_silica_eV": -1.161, "slab_gap_eV": 2.755, "highest_filled_state_shares": {"Si": 0.0, "O": 0.96, "Hf": 0.04, "Nb": 0.0, "Lu": 0.0}, "lowest_empty_state_shares": {"Si": 0.01, "O": 0.34, "Hf": 0.01, "Nb": 0.63, "Lu": 0.0}, "threshold_shift_V": -0.455, "largest_force_left_eV_per_angstrom": 0.104, "dopants": {"Lu": {"effective_coordination_number": 4.84, "oxygen_bond_angstrom": 2.192, "share_of_its_oxygens_on_Si": 0.18, "share_of_its_oxygens_on_Hf": 0.36}, "Nb": {"effective_coordination_number": 4.61, "oxygen_bond_angstrom": 1.909, "share_of_its_oxygens_on_Si": 0.33, "share_of_its_oxygens_on_Hf": 0.46}}, "Si_O_Si_bridges": 39, "oxygens_on_one_Si": 18, "O_O_bonds": 0}, "structure_from_the_learned_potentials": {"cell_angstrom": [10.5, 10.5, 30.0], "elements": "Si O Si O O O O O O Si O O O O Si Si O Si O Si O O O O Si O Si Si O O Si O O Si Si Si O O O Si O Si O O O Si Si Si Si O O O O O O O O O O O Si Si O O Si O O Si O O O O Hf O O O O O O O O O O O Hf Hf Hf O Hf O O O O O Hf Hf O O Hf O Hf O O O Hf O O O O Hf Hf O O Hf O O O O Hf Hf O O Hf Hf O O Hf O O Hf O O O Hf Hf O O O Hf O Hf O Hf O O Nb O Nb O O O O O O O Nb Nb O Nb O O O O O O O O Lu Lu Nb", "tags": "11101010110010101110000110000110000010011010110111100110111000100001110011112122211211121222111221212222121122212221211121121112211112211221222211111111111111111111111111", "positions_angstrom": [[6.701, 9.279, 11.062], [10.499, 0.918, 10.506], [2.967, 9.703, 11.64], [9.895, 1.526, 6.386], [3.256, 6.654, 15.797], [2.95, 8.216, 5.664], [5.33, 6.527, 14.057], [3.954, 6.67, 9.089], [8.996, 3.285, 12.335], [0.218, 0.445, 12.049], [7.539, 0.433, 5.617], [5.524, 9.154, 5.589], [4.726, 10.03, 17.755], [8.316, 4.594, 8.029], [8.64, 9.908, 14.051], [4.426, 3.384, 8.912], [6.003, 4.151, 15.237], [7.228, 4.658, 9.22], [1.992, 2.544, 10.615], [0.412, 2.685, 6.929], [1.203, 8.597, 7.575], [1.874, 0.763, 8.553], [1.94, 2.366, 6.512], [7.686, 6.131, 9.822], [7.714, 9.568, 19.199], [10.326, 4.081, 6.364], [7.068, 9.426, 6.059], [8.041, 10.284, 8.659], [0.317, 2.795, 8.558], [5.537, 8.601, 10.171], [3.418, 2.087, 11.257], [9.375, 7.399, 7.609], [2.1, 6.208, 7.158], [9.219, 7.242, 5.992], [4.06, 9.236, 6.318], [2.875, 1.327, 7.363], [2.984, 7.188, 12.863], [3.12, 4.274, 8.583], [8.546, 5.795, 5.667], [7.375, 3.535, 12.126], [6.264, 10.059, 12.356], [1.636, 7.568, 6.385], [7.755, 8.111, 11.395], [5.764, 4.244, 8.558], [7.306, 3.703, 10.525], [6.447, 5.42, 14.36], [8.265, 1.59, 6.494], [4.204, 8.234, 9.355], [8.71, 7.08, 10.639], [4.527, 2.966, 10.47], [7.556, 10.31, 10.152], [0.289, 7.352, 5.459], [3.415, 0.221, 6.319], [9.494, 6.34, 11.915], [2.995, 8.595, 10.434], [9.588, 9.929, 8.323], [4.849, 6.765, 18.408], [7.123, 4.964, 12.93], [9.31, 10.428, 12.665], [7.849, 1.303, 8.073], [10.303, 8.498, 8.373], [2.657, 5.803, 8.633], [1.566, 5.982, 9.786], [7.112, 9.356, 7.691], [8.732, 4.411, 6.485], [4.313, 8.902, 7.87], [8.168, 8.371, 5.458], [1.031, 1.754, 9.565], [3.544, 0.505, 10.854], [9.991, 7.88, 9.92], [4.19, 2.051, 8.009], [7.878, 3.098, 5.993], [2.483, 1.583, 20.418], [6.544, 3.637, 19.384], [0.725, 5.757, 20.868], [6.562, 1.674, 17.488], [0.768, 4.239, 24.541], [4.289, 4.163, 17.478], [4.27, 4.24, 24.542], [0.769, 9.488, 24.542], [9.521, 1.83, 22.532], [4.289, 0.759, 20.822], [2.345, 8.997, 15.13], [7.769, 9.487, 24.541], [5.28, 0.939, 13.432], [6.178, 5.602, 19.72], [4.836, 9.733, 19.676], [4.271, 9.488, 24.542], [2.612, 6.871, 20.452], [6.02, 9.805, 22.722], [6.018, 1.832, 22.532], [9.521, 9.805, 22.721], [7.637, 0.525, 19.96], [9.153, 8.92, 19.583], [6.25, 10.398, 16.36], [2.519, 8.338, 24.113], [4.266, 7.048, 24.479], [9.916, 7.074, 16.07], [9.52, 3.088, 24.114], [9.569, 3.308, 19.798], [4.27, 5.673, 23.012], [7.772, 4.238, 24.542], [7.772, 7.046, 24.482], [4.271, 1.798, 24.489], [9.614, 7.088, 20.394], [2.519, 4.557, 22.723], [6.523, 8.686, 19.845], [1.008, 9.116, 17.343], [9.521, 4.552, 22.719], [6.02, 3.088, 24.115], [9.521, 8.337, 24.113], [9.847, 2.333, 15.044], [0.77, 7.046, 24.486], [4.271, 0.426, 23.016], [2.514, 7.084, 22.528], [4.331, 5.739, 20.779], [0.771, 1.797, 24.488], [9.677, 6.03, 18.671], [8.91, 5.388, 16.868], [0.561, 9.932, 19.178], [2.522, 1.835, 22.534], [3.848, 9.615, 13.017], [8.09, 2.274, 19.05], [2.52, 3.09, 24.117], [0.813, 0.559, 20.845], [0.91, 8.177, 20.137], [0.56, 4.438, 19.257], [6.021, 4.555, 22.724], [6.021, 7.081, 22.53], [6.219, 3.602, 17.121], [7.808, 6.072, 20.749], [2.104, 3.299, 19.635], [1.642, 1.635, 16.4], [7.771, 0.423, 23.015], [0.769, 5.675, 23.012], [9.75, 4.88, 14.643], [9.834, 1.068, 18.141], [7.77, 1.796, 24.484], [0.771, 0.425, 23.015], [8.392, 3.39, 17.204], [7.772, 5.672, 23.012], [9.523, 7.08, 22.53], [6.02, 8.338, 24.112], [2.521, 9.809, 22.725], [6.521, 2.369, 12.776], [3.951, 7.858, 14.287], [2.127, 5.971, 18.611], [0.556, 8.532, 15.628], [7.703, 6.106, 15.19], [9.931, 9.929, 15.123], [8.335, 8.308, 13.959], [4.743, 1.04, 15.39], [0.752, 1.705, 12.918], [3.743, 2.086, 12.821], [5.152, 8.975, 15.316], [3.611, 5.878, 17.439], [10.487, 2.261, 16.738], [2.37, 0.358, 18.789], [9.258, 6.628, 13.884], [3.515, 8.524, 20.208], [1.37, 9.784, 12.037], [0.327, 4.106, 17.224], [0.431, 7.45, 13.813], [1.141, 4.588, 12.721], [7.048, 5.512, 17.752], [7.601, 9.596, 17.603], [7.412, 0.24, 14.691], [1.344, 6.504, 11.739], [3.063, 0.068, 16.528], [10.471, 3.39, 13.413]]}, "structure_after_r2SCAN": {"cell_angstrom": [10.5, 10.5, 30.0], "elements": "Si O Si O O O O O O Si O O O O Si Si O Si O Si O O O O Si O Si Si O O Si O O Si Si Si O O O Si O Si O O O Si Si Si Si O O O O O O O O O O O Si Si O O Si O O Si O O O O Hf O O O O O O O O O O O Hf Hf Hf O Hf O O O O O Hf Hf O O Hf O Hf O O O Hf O O O O Hf Hf O O Hf O O O O Hf Hf O O Hf Hf O O Hf O O Hf O O O Hf Hf O O O Hf O Hf O Hf O O Nb O Nb O O O O O O O Nb Nb O Nb O O O O O O O O Lu Lu Nb", "tags": "11101010110010101110000110000110000010011010110111100110111000100001110011112122211211121222111221212222121122212221211121121112211112211221222211111111111111111111111111", "positions_angstrom": [[6.715, 9.253, 11.055], [10.508, 0.9, 10.498], [2.984, 9.685, 11.627], [9.895, 1.526, 6.386], [3.187, 6.554, 15.704], [2.95, 8.216, 5.664], [5.321, 6.386, 14.037], [3.954, 6.67, 9.089], [9.028, 3.197, 12.298], [0.243, 0.404, 12.031], [7.539, 0.433, 5.617], [5.524, 9.154, 5.589], [4.823, 9.949, 17.757], [8.316, 4.594, 8.029], [8.72, 9.839, 14.046], [4.426, 3.384, 8.912], [6.119, 4.032, 15.179], [7.23, 4.643, 9.214], [1.996, 2.53, 10.61], [0.412, 2.685, 6.929], [1.203, 8.597, 7.575], [1.874, 0.763, 8.553], [1.94, 2.366, 6.512], [7.678, 6.111, 9.828], [7.774, 9.263, 18.978], [10.326, 4.081, 6.364], [7.068, 9.426, 6.059], [8.041, 10.284, 8.659], [0.317, 2.795, 8.558], [5.553, 8.572, 10.162], [3.42, 2.093, 11.262], [9.375, 7.399, 7.609], [2.1, 6.208, 7.158], [9.219, 7.242, 5.992], [4.06, 9.236, 6.318], [2.875, 1.327, 7.363], [3.043, 7.14, 12.771], [3.12, 4.274, 8.583], [8.546, 5.795, 5.667], [7.412, 3.467, 12.086], [6.271, 10.01, 12.357], [1.636, 7.568, 6.385], [7.765, 8.083, 11.393], [5.764, 4.244, 8.558], [7.339, 3.655, 10.489], [6.488, 5.329, 14.317], [8.265, 1.59, 6.494], [4.218, 8.23, 9.344], [8.718, 7.059, 10.627], [4.523, 2.976, 10.472], [7.562, 10.295, 10.154], [0.289, 7.352, 5.459], [3.415, 0.221, 6.319], [9.5, 6.302, 11.887], [3.006, 8.623, 10.387], [9.588, 9.929, 8.323], [4.863, 6.506, 18.196], [7.181, 4.907, 12.885], [9.348, 10.37, 12.652], [7.849, 1.303, 8.073], [10.303, 8.498, 8.373], [2.657, 5.803, 8.633], [1.548, 5.973, 9.765], [7.112, 9.356, 7.691], [8.732, 4.411, 6.485], [4.313, 8.902, 7.87], [8.168, 8.371, 5.458], [1.029, 1.749, 9.56], [3.579, 0.51, 10.884], [9.989, 7.875, 9.913], [4.19, 2.051, 8.009], [7.878, 3.098, 5.993], [2.579, 1.429, 20.314], [6.559, 3.503, 19.277], [0.792, 5.611, 20.766], [6.644, 1.523, 17.378], [0.857, 4.084, 24.432], [4.262, 3.924, 17.27], [4.359, 4.084, 24.432], [0.858, 9.333, 24.433], [9.61, 1.675, 22.423], [4.363, 0.567, 20.733], [2.39, 8.908, 15.076], [7.859, 9.332, 24.432], [5.256, 0.901, 13.387], [6.261, 5.525, 19.614], [5.069, 9.564, 19.638], [4.36, 9.333, 24.432], [2.697, 6.76, 20.33], [6.109, 9.65, 22.613], [6.107, 1.677, 22.423], [9.61, 9.65, 22.612], [7.438, 0.211, 19.712], [9.235, 8.772, 19.466], [6.3, 10.254, 16.279], [2.608, 8.182, 24.003], [4.355, 6.892, 24.37], [9.945, 6.967, 16.028], [9.61, 2.933, 24.005], [9.599, 3.096, 19.695], [4.359, 5.518, 22.902], [7.861, 4.083, 24.433], [7.861, 6.891, 24.373], [4.36, 1.643, 24.379], [9.702, 6.935, 20.301], [2.608, 4.402, 22.614], [6.647, 8.256, 19.59], [1.108, 8.948, 17.301], [9.61, 4.397, 22.61], [6.109, 2.932, 24.006], [9.61, 8.182, 24.004], [9.81, 2.24, 14.984], [0.859, 6.891, 24.376], [4.36, 0.271, 22.907], [2.603, 6.928, 22.419], [4.42, 5.635, 20.67], [0.86, 1.642, 24.378], [9.745, 5.867, 18.589], [8.962, 5.238, 16.807], [0.615, 9.802, 19.103], [2.611, 1.68, 22.424], [3.861, 9.57, 12.998], [8.077, 2.084, 18.964], [2.609, 2.934, 24.007], [0.909, 0.413, 20.757], [0.996, 8.053, 20.062], [0.589, 4.251, 19.199], [6.11, 4.4, 22.614], [6.11, 6.926, 22.421], [6.225, 3.446, 17.058], [7.917, 5.882, 20.66], [2.16, 3.159, 19.592], [1.606, 1.466, 16.297], [7.86, 0.268, 22.905], [0.858, 5.52, 22.903], [9.773, 4.787, 14.629], [9.809, 0.866, 18.068], [7.859, 1.641, 24.375], [0.86, 0.27, 22.906], [8.44, 3.231, 17.184], [7.861, 5.517, 22.903], [9.612, 6.925, 22.421], [6.109, 8.183, 24.002], [2.61, 9.654, 22.615], [6.531, 2.315, 12.722], [3.96, 7.761, 14.249], [2.173, 5.79, 18.538], [0.607, 8.413, 15.591], [7.728, 6.052, 15.139], [10.008, 9.848, 15.116], [8.409, 8.238, 13.938], [4.785, 0.938, 15.355], [0.798, 1.641, 12.918], [3.741, 2.102, 12.829], [5.18, 8.856, 15.258], [3.582, 5.648, 17.287], [10.46, 2.095, 16.672], [2.367, 0.296, 18.658], [9.274, 6.54, 13.864], [3.65, 8.383, 19.997], [1.388, 9.745, 12.014], [0.38, 3.925, 17.159], [0.481, 7.341, 13.798], [1.146, 4.531, 12.702], [7.106, 5.36, 17.666], [7.687, 9.317, 17.385], [7.486, 0.159, 14.666], [1.349, 6.46, 11.737], [3.098, -0.046, 16.521], [10.489, 3.313, 13.392]]}, "run_times": ["melt and quench of 2 cells with the learned potential PET-MAD, 64 runs (170 atoms): 2,197 to 5,024 s each on 4 vCPUs (AMD EPYC, Intel Xeon).", "r²SCAN relaxation, 128 runs (170 atoms): 110 to 1,292 s each on 16 vCPUs (AMD EPYC, Intel Xeon).", "HSE06 single point, 4 runs (170 atoms): 473 to 808 s each on 16 vCPUs (AMD EPYC, Intel Xeon)."]}